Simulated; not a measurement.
{"formula": "Pb2Cu3O2(NO3)2(SeO3)2", "space_group": "Cmc2_1", "property": "refractive index and optical absorption", "method": {"name": "r²SCAN+rVV10 by independent particles, moved to HSE06's gap, without excitons, local fields, phonons or spin–orbit coupling", "program": "dft", "known_error": "We have no test on magnets, and in our tests on 54 other crystals with direct gaps over 1.2 eV, it missed the refractive index measured below the gap by 3% on average."}, "notes": ["In a magnet one shift for all transitions is crude, and those within an ion's own shell, which colour many such crystals, are missing. Local fields would lower the index and the absorption most for light polarised perpendicular to its layers. In our tests on four layered semiconductors, that index less the one within the layers was 0.2 to 0.6 too high, so a large birefringence may be half the real one, and a small one many times too small or of the wrong sign. If p, d or f levels of Pb form a band edge, spin–orbit coupling mixes them, which can brighten a weak or forbidden transition, though not one that parity forbids, and can shrink the spread between polarisations.", "The onsets share the error of HSE06's gap. In our tests on nine magnetic oxides of copper, HSE06's gap was always wider than the measured one, by 1.4 eV on average.", "Coordinates of k are in the reciprocal axes of the conventional cell.", "The remaining notes are on the crystal's structure and ground state.", "r²SCAN binds monovalent Cu in oxides too weakly against divalent Cu and the metal, by about 0.1 eV for each Cu atom in our test against measurement. So it makes Cu₂O unstable against CuO and Cu, though the real one is stable.", "Without a U, the gap in r²SCAN+rVV10 of a compound with moments on an open d shell can be several times too narrow.", "r²SCAN+rVV10 can choose the wrong magnetic order, or give one to a crystal that really has none."], "caution": "The crystal's structure or ground state is in some doubt; see the notes after the results.", "values": {"refractive_index_at_long_wavelengths": 1.9, "electronic_permittivity": 3.61, "refractive_index_at_589_nm": 1.95, "refractive_index_at_589_nm_by_polarisation": {"along a": 1.98, "along b": 1.97, "along c": 1.91}, "birefringence_at_long_wavelengths": 0.062, "birefringence_at_589_nm": 0.072, "abbe_number": 22, "onset_of_direct_absorption_at_1_per_μm_eV": 3.62, "onset_above_band_gap_eV": 0.22, "onset_of_direct_absorption_at_10_per_μm_eV": 4.04, "direct_absorption_at_589_nm_per_μm": 0, "efficiency_of_an_ideal_solar_cell_0.5_μm_thick_by_direct_absorption_percent": 0.8}, "structure": {"cell": {"a": 5.609, "b": 12.359, "c": 19.316}, "sites": [["Pb", "4a", 0, 0.0314, 0], ["Pb", "4a", 0, 0.2673, 0.1959], ["Cu", "4a", 0, 0.1172, 0.3484], ["Cu", "8b", 0.2499, 0.367, 0.3489], ["N", "4a", 0, 0.3559, 0.6443], ["N", "4a", 0, 0.4038, 0.0471], ["Se", "4a", 0, 0.0332, 0.7118], ["Se", "4a", 0, 0.2668, 0.4855], ["O", "4a", 0, 0.0347, 0.8762], ["O", "4a", 0, 0.0901, 0.2515], ["O", "4a", 0, 0.1438, 0.4452], ["O", "4a", 0, 0.2691, 0.322], ["O", "4a", 0, 0.2859, 0.6918], ["O", "4a", 0, 0.4669, 0.9964], ["O", "8b", 0.1939, 0.3725, 0.0727], ["O", "8b", 0.1938, 0.3897, 0.6206], ["O", "8b", 0.2373, 0.0928, 0.7517], ["O", "8b", 0.237, 0.3273, 0.4461]], "relaxed_in": "r²SCAN+rVV10", "starting_structure": "a calculated one from the Materials Project"}, "ground_state": {"method": "r²SCAN+rVV10", "program": "dft", "energy_above_hull_meV_per_atom": 21, "magnetic_order": "ferromagnetic", "kind_of_order_is_decided_in_this_method": false}, "notes_on_the_results": {"notes": ["Every transition is moved up by 1.63 eV, which makes the least direct gap 3.59 eV, as in HSE06. The band gap in HSE06 is 3.40 eV, and without a phonon or the flip of a spin nothing is absorbed between the two.", "The transition across r²SCAN+rVV10's least direct gap, at a point near k = (0.11, 0, 0), is forbidden or nearly so: its Kane energy 2|p|²/m is under 0.01 eV. The first transition at that point whose mean Kane energy is 1 eV or more lies 1.92 eV higher.", "Some polarisation reaches 1 per μm at 3.61 eV, and at 3.83 eV all of them do, a spread of 0.22 eV. By axis, it is first reached at 3.61 eV along a, 3.63 eV along b and 3.83 eV along c.", "Up to 11 eV, the mean ε₂, smoothed by 0.1 eV, has peaks of 1.3 at 4.3 eV, 1.7 at 5.5 eV, 6.3 at 7.1 eV and 4.6 at 8.9 eV.", "The remaining notes are on the crystal's structure and ground state.", "The magnetic order is undecided, since the lowest states are too close to rank with confidence."]}, "run_times": {"this_property": ["HSE06 single point with band energies (46 atoms, 12 k-points, bands at 7 k-points, spin-polarised): 2.2 min on 32 vCPUs (AMD EPYC).", "r²SCAN+rVV10 single point with independent-particle optics (46 atoms, 54 k-points, 355 bands, k·p interpolation between the k-points, spin-polarised): 4.3 min on 16 vCPUs (AMD EPYC).", "r²SCAN+rVV10 single point with independent-particle optics (46 atoms, 54 k-points, 1 k-point for the optics, 66 empty bands, spin-polarised): 4.7 min on 16 vCPUs (AMD EPYC).", "Together these used 3.6 vCPU-hours."]}}